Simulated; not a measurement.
{"formula": "Zn2GaAl9", "space_group": "P4/mmm", "property": "relaxed structure and formation energy", "method": {"name": "r²SCAN", "program": "dft", "known_error": "On alloys and other crystals with few anions or none in our tests, it missed measured formation enthalpies by 0.05 eV per atom and volumes by 1.5% on average. Its competing phases and elements may have used any of our builds. Put on one zero, their energies agreed within 0.13 meV per atom in nine of ten, but about one magnetic run in fifty ended in another state."}, "notes": ["A learned potential took the relaxation's first steps, and DFT finished it. No distortion of lower symmetry was looked for, except any that an order of spins or orbitals brings, so the crystal may be unstable against one.", "The hull is built from a list of measured and predicted phases of these elements, in the same method. Most of those were relaxed by a learned potential and then loosely by DFT, which in a few left the potential's cell as it was.", "The states at the Fermi level are averaged over about 0.1 eV.", "A label such as Al1 counts that element's sites, in the structure's order.", "The formation energy is relative to hcp Zn, α-Ga and fcc Al.", "Our list of phases has no other structure of this formula, so none was compared."], "structure": {"cell": {"a": 3.986, "c": 11.911}, "sites": [["Zn", "2g", 0, 0, 0.3334], ["Ga", "1a", 0, 0, 0], ["Al", "1c", 0.5, 0.5, 0], ["Al", "2e", 0, 0.5, 0.5], ["Al", "2h", 0.5, 0.5, 0.3342], ["Al", "4i", 0, 0.5, 0.1693]], "relaxed_in": "r²SCAN", "before_relaxation": {"source": "a calculated one from the Alexandria database", "space_group": "P4/mmm", "cell": {"a": 4.05, "c": 12.003}, "sites": [["Zn", "2g", 0, 0, 0.3329], ["Ga", "1a", 0, 0, 0], ["Al", "1c", 0.5, 0.5, 0], ["Al", "2e", 0, 0.5, 0.5], ["Al", "2h", 0.5, 0.5, 0.3343], ["Al", "4i", 0, 0.5, 0.1683]]}}, "values": {"formation_energy_eV_per_atom": 0.046, "energy_above_hull_meV_per_atom": 46, "cohesive_energy_eV_per_atom": 3.13, "band_gap_eV": 0.0, "states_at_fermi_level_per_eV_per_atom": 0.32, "unenhanced_sommerfeld_coefficient_mJ_per_K2_per_mol_of_atoms": 0.76, "density_g_per_cm3": 3.89, "volume_Å3_per_atom": 15.77, "magnetic_order": "none", "dimensions_of_bonding": 3, "is_polar": false, "nearest_neighbours_Å": {"Zn–Al": 2.79, "Al–Al": 2.8, "Ga–Al": 2.82}, "neighbours": {"Zn": "12 Al (4 at 2.79, 4 at 2.81 and 4 at 2.82 Å) [cuboctahedron]", "Ga": "12 Al (4 at 2.82 and 8 at 2.83 Å) [cuboctahedron]", "Al1": "4 Ga at 2.82 Å and 8 Al at 2.83 Å [cuboctahedron]", "Al2": "8 Al (4 at 2.81 and 4 at 2.82 Å) and 4 Zn at 2.81 Å [cuboctahedron]", "Al3": "8 Al (4 at 2.80 and 4 at 2.81 Å) and 4 Zn at 2.82 Å [cuboctahedron]", "Al4": "2 Zn at 2.79 Å, 8 Al (2 at 2.80, 4 at 2.82 and 2 at 2.83 Å) and 2 Ga at 2.83 Å [cuboctahedron]"}, "shortest_distances_of_other_pairs_Å": {"Zn–Zn": 3.97, "Zn–Ga": 3.97, "Ga–Ga": 3.99}, "lowest_mixture_of_other_formulas": [{"formula": "Al", "share_of_atoms": 0.75}, {"formula": "Zn", "share_of_atoms": 0.167}, {"formula": "Ga", "share_of_atoms": 0.083}], "energy_above_that_mixture_meV_per_atom": 46}, "notes_on_the_results": {"notes": ["No moments survive from a start with parallel spins."]}, "run_times": {"relaxation_and_ground_state": ["The learned potential PET-MAD, first guess at the structure, which DFT may not use (12 atoms): 13 s on 4 vCPUs (AMD EPYC).", "r²SCAN single point, 4 runs (12 atoms): from 6 s (243 k-points, light settings) to 13 s (486 k-points) on 4 vCPUs (AMD EPYC), summing to 38 s.", "r²SCAN relaxation, 2 runs (12 atoms, 6 steps): 8 s (196 k-points) and 9 s (486 k-points) on 16 vCPUs (AMD EPYC).", "r²SCAN single point with band energies (12 atoms, 256 k-points, bands at 126 k-points): 7 s on 16 vCPUs (AMD EPYC).", "Together these used 9.8 vCPU-minutes."]}}